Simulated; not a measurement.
{"formula": "Pb2P3O10", "space_group": "Cm", "property": "electric field gradients and quadrupole couplings", "method": {"name": "r²SCAN", "program": "dft", "known_error": "In our tests on 74 crystals, 83 quadrupole couplings of various elements lay typically 10% from the measured ones, and within 25% four times in five, though small ones can be far off."}, "notes": ["The gradients are for atoms at rest. Vzz is the tensor's principal value of largest size. A coupling is the size of eQVzz/h, for the isotope's tabulated quadrupole moment Q (Stone, IAEA, INDC(NDS)-0833, 2021). A site's number counts its element's sites in the structure's order.", "Spin–orbit coupling is left out, which can move the gradients at and beside Pb. In our tests it moved some heavy elements' by next to nothing, and Bi's in Bi₂Se₃ by over half.", "We haven't compared a gradient at Pb with measurement, so the known error doesn't cover it."], "caution": "Some of these results are doubtful; see the notes after them.", "values": {"sites": {"Pb": {"Vzz_1e21_V_per_m2": -8.42, "asymmetry": 0.71}, "P1": {"Vzz_1e21_V_per_m2": -6.52, "asymmetry": 0.5}, "P2": {"Vzz_1e21_V_per_m2": 6.18, "asymmetry": 0.16}, "O1": {"Vzz_1e21_V_per_m2": 7.33, "asymmetry": 0.96, "Vzz_axis": "towards a neighbouring P", "isotope": "17O", "quadrupole_coupling_size_MHz": 4.54, "highest_NQR_line_MHz": 1.21}, "O2": {"Vzz_1e21_V_per_m2": 7.64, "asymmetry": 0.85, "Vzz_axis": "towards a neighbouring P", "isotope": "17O", "quadrupole_coupling_size_MHz": 4.73, "highest_NQR_line_MHz": 1.28}, "O3": {"Vzz_1e21_V_per_m2": -8.79, "asymmetry": 0.61, "Vzz_axis": "at 90° to its shortest bond (to P)", "isotope": "17O", "quadrupole_coupling_size_MHz": 5.44, "highest_NQR_line_MHz": 1.53}, "O4": {"Vzz_1e21_V_per_m2": 8.74, "asymmetry": 0.6, "Vzz_axis": "at 15° to its shortest bond (to P)", "isotope": "17O", "quadrupole_coupling_size_MHz": 5.41, "highest_NQR_line_MHz": 1.53}, "O5": {"Vzz_1e21_V_per_m2": 12.6, "asymmetry": 0.48, "Vzz_axis": "at 24° to its shortest bond (to P)", "isotope": "17O", "quadrupole_coupling_size_MHz": 7.82, "highest_NQR_line_MHz": 2.25}, "O6": {"Vzz_1e21_V_per_m2": 7.74, "asymmetry": 0.87, "Vzz_axis": "towards a neighbouring P", "isotope": "17O", "quadrupole_coupling_size_MHz": 4.79, "highest_NQR_line_MHz": 1.29}}}, "structure": {"cell": {"a": 5.536, "b": 14.834, "c": 4.914, "beta": 98.26}, "sites": [["Pb", "4b", 0, 0.1473, 0], ["P", "2a", 0.4526, 0, 0.7524], ["P", "4b", 0.0789, 0.3405, 0.4602], ["O", "2a", 0.2585, 0, 0.9393], ["O", "2a", 0.7163, 0, 0.873], ["O", "4b", 0.1558, 0.2831, 0.7176], ["O", "4b", 0.2976, 0.3886, 0.3776], ["O", "4b", 0.3929, 0.0839, 0.5512], ["O", "4b", 0.4148, 0.2079, 0.231]], "relaxed_in": "r²SCAN", "starting_structure": "a calculated one from the Materials Project"}, "ground_state": {"method": "r²SCAN", "program": "dft", "energy_above_hull_meV_per_atom": 64, "magnetic_order": "none"}, "notes_on_the_results": {"notes": ["By Löwdin's projections, O3's p orbital along the axis of Vzz holds 1.82 electrons, and the two across it 1.60 each on average; O4's p orbital along the axis of Vzz holds 1.53 electrons, and the two across it 1.76 each on average; O5's p orbital along the axis of Vzz holds 1.48 electrons, and the two across it 1.80 each on average. These counts move charge from anions to cations, so they compare only between sites with like neighbours, and to about 0.03 electron. In our tests such counts followed large changes of a gradient, but not always those of about 10%.", "At Pb, P1 and P2, a coarser mesh of k-points may change the gradient by up to a quarter, or by 0.04 × 10²¹ V/m² where it is small.", "Where the asymmetry is near 1, Vzz's sign and axis say little."]}, "run_times": {"this_property": ["r²SCAN single point with electric field gradients, 2 runs (15 atoms): 19 s (448 k-points) and 31 s (1,008 k-points) on 16 vCPUs (AMD EPYC).", "r²SCAN single point (15 atoms, 448 k-points): 22 s on 16 vCPUs (AMD EPYC).", "Together these used 19 vCPU-minutes."]}}